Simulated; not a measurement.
{"subject": "A step of wet etching: the Ge–N bond of GeF₃–NHGe(OH)₃, attacked in water by H₂O₂, keeping its O–O bond, with 3 further water molecules", "context": "The cluster is a free molecule that stands for one site of the oxidised surface of a nitride of Ge, with no lattice to hold it. The etchant is met in peroxide baths. Clusters and etchants are crossed systematically, so this needn't be a workable etch, and one step's rate isn't a film's etch rate.", "cluster_smiles": "[OH][Ge]([OH])([OH])[NH:2][Ge:1]([F])([F])[F]", "etchant_smiles": "[OH:3]O", "numbered_atoms": "1 is the centre, 2 leaves it, and 3 or an atom like it attacks. Protons on N, O, S and halogens are free to move, so the names are of the starting forms.", "total_charge": 0, "method": {"search": "A learned potential (OrbMol-v2), with a correction for the solvent that we fitted to DFT, searched at random for the complexes, intermediates and saddles, with protons passing directly or by way of the other molecules. It kept only paths on which the named etchant breaks the named bond, though a water may bind the centre too, and which leave the cluster's other bonds whole. So an attack by another of the molecules, on another bond or on a capping group may be faster. Most of that search ran on a quicker network that we taught to copy the potential, which then refined the lowest. All structures are closed shells, so no path by way of radicals, or of the solid's own electrons and holes, was searched.", "structures_and_vibrations": "B3LYP-D4 in PySCF, in a C-PCM continuum of water with SMD's radii (but at least 2 Å for metals), then converged the lowest candidates, followed each saddle downhill to both its ends by relaxations in short steps, and gave the vibrations, by differences of its forces. Its basis is def2-SVP on H to F, and def2-TZVP on heavier atoms without the main groups' f functions, with diffuse functions on N, chalcogens and halogens. Every structure, vibration and energy here is from DFT or beyond. ", "energies": "Final energies are single points by PySCF, in the def2-TZVPD basis with density fitting, in SMD's continuum of water at 25 °C, with SMD18's radii for Br and I and at least 2 Å for each metal. Elements past Kr have def2's scalar-relativistic core potentials, and there is no other relativity, no spin–orbit coupling and no counterpoise correction. The second continuum is C-PCM, with 1.2 times the van der Waals radii (1.32 Å for H, and at least 2.4 Å for metals) and no surface tensions. The values in a vacuum are on the same structures. There most ions with two or more negative charges don't bind their last electrons, which only the basis holds in. CCSD(T) is a composite estimate of its basis limit in a vacuum, with ωB97M-V's solvation energy added: Hartree–Fock in quadruple zeta, MP2's correlation extrapolated from triple and quadruple zeta (both by PySCF), and Psi4's DLPNO-CCSD(T) less its local MP2 in triple zeta, with its normal cut-offs, but for a tight one on pairs and looser ones on triples. The bases are jun-cc-pV(n+d)Z for H, B to F and Al to Cl, cc-pwCVnZ for the d block, and aug-cc-pwCVnZ less its highest diffuse shell for the heavier p block, with core potentials from Cu on. The d block's outer cores and the heavier p block's d shells are correlated, and other cores are frozen. On 14 small reactions of ours, the local approximation was 0.014 eV (0.6% of their mean size) from canonical CCSD(T) on average, and at most 0.04 eV (3%), and bound every complex a little too weakly. ωB97M-V was repeated in def2-QZVPPD, as a check of the basis. Psi4 repeated ωB97M-V as a second code, with PCMSolver's IEF-PCM on the same spheres, in the median of five tilings. It began from PySCF's orbitals in a small basis, and took from PySCF SMD's surface tensions and any core potentials' integrals.", "charges_and_bond_orders": "Charges, Wiberg's bond orders (both in intrinsic atomic orbitals) and frontier levels are ωB97M-V's in SMD. Atoms are numbered by their lines in that point's own structure, and angles are in degrees.", "free_energies": "A free energy adds to each method's energy the zero-point and thermal terms of a rigid rotor and harmonic oscillator, with Grimme's free-rotor entropy for soft modes, at 1 mol/L. Each state is the lowest arrangement that was found for it, with no symmetry number or entropy of conformers, so values are for one bond. Changes of conformer and of hydrogen bonds, the moves of protons away from an intermediate's centre or within the reactants' and products' complexes, and a metal's uptake of water are all taken to be fast.", "barriers_and_rates": "The barrier is the largest rise in free energy along the path, from the separate reactants, their complex, or any intermediate that is reached before that rise's top. B3LYP-D4, with estimated thermal terms, judges which minima off the path are so reached. But where such a minimum seemed deep enough to raise the barrier, and its way in lay within about 30 kJ/mol of that top, ωB97M-V at 25 °C settles it for all methods. Every method's barrier is along the path that is lowest by ωB97M-V, which needn't be its own lowest. Rates are Eyring's, with no tunnelling or recrossing. The continuum is that of pure water at 25 °C at every temperature, which is a rough stand-in for a hot or concentrated bath, and its own entropy is counted in the energy. Bringing molecules together costs a gas's entropy here, so a barrier from the separate reactants probably grows too fast with temperature, by roughly 15 kJ/mol in 100 K, and these rates give no reliable activation energy."}, "known_errors": "These calculations missed their check against measurements, in every method. On 31 measured rates of molecules in water, ωB97M-V's barriers are 13 kJ/mol (17%) off on average, which is over a hundredfold in rate. It orders 49 of 53 clearly different pairs of molecules' rates rightly, but its differences are about as far off as the measured ones are large. Against 19 etch rates of Si, Ge and their compounds, each taken as one site's barrier, it's 27 kJ/mol (30%) off, and orders only 16 of 21 clear pairs rightly, so it doesn't predict selectivities. Its 22 activation energies are 30 kJ/mol (51%) too low on average. No molecule tested an oxidation, fluoride's attack on Si, or any bond of Si or Ge but Si–O, and nothing tested HfO₂, ZrO₂, a low-k film or any III–V compound but AlN. In our own tests, three new searches in place of the one, with an earlier and less thorough way of following them up, moved 102 barriers by 4 kJ/mol (6%) on average, 13 of them by over 10, and by at most 26. Converging and vibrating the structures again in a triple-zeta basis on every atom moved 21 smaller cases' barriers by 1.2 kJ/mol (1.4%) on average, and by at most 4. The forces leave out the grid's response. Adding it, on a finer grid, moved 34 structures' free energies by 0.3 kJ/mol on average (0.4% of a typical barrier), and by at most 3.", "separate_reactants": {"about": "The zero of every level is the cluster alone at 1 mol/L, and the etchant together with its waters at 1 mol/L, each in the continuum.", "cluster": {"centre": "Ge6", "centre's_charge": 1.94, "centre's_neighbours": [{"atoms": "Ge6–N5", "group": "NH(Ge), which leaves", "length_ang": 1.775, "bond_order": 0.92, "charge": -1.1, "hydrogen_bonds_accepted": 0}, {"atoms": "Ge6–F7", "group": "F", "length_ang": 1.742, "bond_order": 0.66, "charge": -0.55, "hydrogen_bonds_accepted": 0, "angle_from_the_leaving_atom": 116}, {"atoms": "Ge6–F8", "group": "F", "length_ang": 1.739, "bond_order": 0.67, "charge": -0.55, "hydrogen_bonds_accepted": 0, "angle_from_the_leaving_atom": 112}, {"atoms": "Ge6–F9", "group": "F", "length_ang": 1.742, "bond_order": 0.66, "charge": -0.55, "hydrogen_bonds_accepted": 0, "angle_from_the_leaving_atom": 116}], "highest_filled_eV": -10.963, "lowest_empty_eV": 0.204, "imaginary_modes_counted_as_real_per_cm": ["19i"]}, "etchant_with_its_waters": {"molecules": "H₂O₂ + 3 H₂O", "highest_filled_eV": -10.452}}, "mechanism": "associative: the centre takes a new group, and the bond breaks afterwards", "lowest_path_found": [{"point": "the reactants' complex", "molecules": "Ge₂H₄NO₃F₃ + H₂O₂ + 3 H₂O", "free_energy_at_25_C_kJ_per_mol": {"ωB97M-V": 22.0, "PBE0-D3(BJ)": 16.8, "r²SCAN-D4": 16.0, "LC-ωPBE-D3(BJ)": 25.3, "ωB97M-V in C-PCM": 27.9}, "energy_without_thermal_terms_by_ωB97M-V_kJ_per_mol": -43.0, "centre": "Ge6", "centre's_charge": 1.94, "centre's_neighbours": [{"atoms": "Ge6–N5", "group": "NH(Ge), which leaves", "length_ang": 1.766, "bond_order": 0.94, "charge": -1.1, "hydrogen_bonds_accepted": 0}, {"atoms": "Ge6–F7", "group": "F", "length_ang": 1.74, "bond_order": 0.66, "charge": -0.55, "hydrogen_bonds_accepted": 0, "angle_from_the_leaving_atom": 115}, {"atoms": "Ge6–F8", "group": "F", "length_ang": 1.738, "bond_order": 0.68, "charge": -0.55, "hydrogen_bonds_accepted": 0, "angle_from_the_leaving_atom": 113}, {"atoms": "Ge6–F9", "group": "F", "length_ang": 1.754, "bond_order": 0.63, "charge": -0.55, "hydrogen_bonds_accepted": 1, "angle_from_the_leaving_atom": 117}]}, {"point": "saddle 1", "what": "Between the two ends of its descents, Ge6–O13 forms.", "unstable_mode_per_cm": "61i", "that_mode_mostly_changes": ["Ge6–O13"], "free_energy_at_25_C_kJ_per_mol": {"ωB97M-V": 31.1, "PBE0-D3(BJ)": 28.9, "r²SCAN-D4": 24.4, "LC-ωPBE-D3(BJ)": 36.7, "ωB97M-V in C-PCM": 40.2}, "energy_without_thermal_terms_by_ωB97M-V_kJ_per_mol": -38.7, "centre": "Ge6", "centre's_charge": 1.91, "centre's_neighbours": [{"atoms": "Ge6–N5", "group": "NH(Ge), which leaves", "length_ang": 1.793, "bond_order": 0.9, "charge": -1.07, "hydrogen_bonds_accepted": 1}, {"atoms": "Ge6–F7", "group": "F", "length_ang": 1.737, "bond_order": 0.68, "charge": -0.54, "hydrogen_bonds_accepted": 0, "angle_from_the_leaving_atom": 113}, {"atoms": "Ge6–F8", "group": "F", "length_ang": 1.748, "bond_order": 0.65, "charge": -0.54, "hydrogen_bonds_accepted": 0, "angle_from_the_leaving_atom": 118}, {"atoms": "Ge6–F9", "group": "F", "length_ang": 1.739, "bond_order": 0.67, "charge": -0.54, "hydrogen_bonds_accepted": 0, "angle_from_the_leaving_atom": 113}, {"atoms": "Ge6–O13", "group": "OH₂", "length_ang": 3.296, "bond_order": 0, "charge": -0.81, "hydrogen_bonds_accepted": 1, "angle_from_the_leaving_atom": 64}]}, {"point": "intermediate 1", "what": "an adduct", "molecules": "Ge₂H₆NO₄F₃ + H₂O₂ + 2 H₂O", "free_energy_at_25_C_kJ_per_mol": {"ωB97M-V": 2.5, "PBE0-D3(BJ)": -1.4, "r²SCAN-D4": -9.7, "LC-ωPBE-D3(BJ)": 3.6, "ωB97M-V in C-PCM": 12.8}, "energy_without_thermal_terms_by_ωB97M-V_kJ_per_mol": -76.4, "centre": "Ge6", "centre's_charge": 1.85, "centre's_neighbours": [{"atoms": "Ge6–N5", "group": "NH(Ge), which leaves", "length_ang": 1.816, "bond_order": 0.82, "charge": -1.09, "hydrogen_bonds_accepted": 0}, {"atoms": "Ge6–F7", "group": "F", "length_ang": 1.777, "bond_order": 0.6, "charge": -0.58, "hydrogen_bonds_accepted": 0, "angle_from_the_leaving_atom": 123}, {"atoms": "Ge6–F8", "group": "F", "length_ang": 1.818, "bond_order": 0.55, "charge": -0.62, "hydrogen_bonds_accepted": 0, "angle_from_the_leaving_atom": 94}, {"atoms": "Ge6–F9", "group": "F", "length_ang": 1.778, "bond_order": 0.6, "charge": -0.59, "hydrogen_bonds_accepted": 0, "angle_from_the_leaving_atom": 119}, {"atoms": "Ge6–O13", "group": "OH₂", "length_ang": 1.943, "bond_order": 0.46, "charge": -0.7, "hydrogen_bonds_accepted": 0, "angle_from_the_leaving_atom": 98}]}, {"point": "saddle 2", "what": "Between the two ends of its descents, H16 moves from O13 to O12.", "unstable_mode_per_cm": "569i", "that_mode_mostly_changes": ["O13–H16", "O12–H16"], "free_energy_at_25_C_kJ_per_mol": {"ωB97M-V": -0.7, "PBE0-D3(BJ)": -5.8, "r²SCAN-D4": -19.1, "LC-ωPBE-D3(BJ)": 0.9, "ωB97M-V in C-PCM": 9.7}, "energy_without_thermal_terms_by_ωB97M-V_kJ_per_mol": -73.5, "note": "By ωB97M-V, with the thermal terms, it lies under a neighbouring minimum, and so is no barrier from that side.", "centre": "Ge6", "centre's_charge": 1.83, "centre's_neighbours": [{"atoms": "Ge6–N5", "group": "NH(Ge), which leaves", "length_ang": 1.823, "bond_order": 0.81, "charge": -1.09, "hydrogen_bonds_accepted": 0}, {"atoms": "Ge6–F7", "group": "F", "length_ang": 1.858, "bond_order": 0.48, "charge": -0.6, "hydrogen_bonds_accepted": 1, "angle_from_the_leaving_atom": 93}, {"atoms": "Ge6–F8", "group": "F", "length_ang": 1.774, "bond_order": 0.62, "charge": -0.57, "hydrogen_bonds_accepted": 0, "angle_from_the_leaving_atom": 122}, {"atoms": "Ge6–F9", "group": "F", "length_ang": 1.84, "bond_order": 0.5, "charge": -0.62, "hydrogen_bonds_accepted": 1, "angle_from_the_leaving_atom": 94}, {"atoms": "Ge6–O13", "group": "OH", "length_ang": 1.841, "bond_order": 0.62, "charge": -0.75, "hydrogen_bonds_accepted": 1, "angle_from_the_leaving_atom": 120}], "other_changing_bonds": [{"atoms": "O12–H16", "length_ang": 1.202, "bond_order": 0.42}, {"atoms": "O13–H16", "length_ang": 1.223, "bond_order": 0.41}]}, {"point": "intermediate 2", "what": "an adduct", "molecules": "Ge₂H₅NO₄F₃⁻ + H₂O₂ + H₃O⁺ + H₂O", "free_energy_at_25_C_kJ_per_mol": {"ωB97M-V": -3.0, "PBE0-D3(BJ)": -8.1, "r²SCAN-D4": -20.5, "LC-ωPBE-D3(BJ)": 0.1, "ωB97M-V in C-PCM": 9.6}, "energy_without_thermal_terms_by_ωB97M-V_kJ_per_mol": -90.7, "centre": "Ge6", "centre's_charge": 1.82, "centre's_neighbours": [{"atoms": "Ge6–N5", "group": "NH(Ge), which leaves", "length_ang": 1.843, "bond_order": 0.77, "charge": -1.07, "hydrogen_bonds_accepted": 1}, {"atoms": "Ge6–F7", "group": "F", "length_ang": 1.872, "bond_order": 0.45, "charge": -0.6, "hydrogen_bonds_accepted": 2, "angle_from_the_leaving_atom": 91}, {"atoms": "Ge6–F8", "group": "F", "length_ang": 1.779, "bond_order": 0.6, "charge": -0.58, "hydrogen_bonds_accepted": 0, "angle_from_the_leaving_atom": 122}, {"atoms": "Ge6–F9", "group": "F", "length_ang": 1.834, "bond_order": 0.52, "charge": -0.63, "hydrogen_bonds_accepted": 0, "angle_from_the_leaving_atom": 93}, {"atoms": "Ge6–O13", "group": "OH", "length_ang": 1.808, "bond_order": 0.69, "charge": -0.82, "hydrogen_bonds_accepted": 1, "angle_from_the_leaving_atom": 121}]}, {"point": "saddle 3", "what": "Between the two ends of its descents, H18 moves from O14 to O10 and H22 moves from O10 to N5.", "unstable_mode_per_cm": "939i", "that_mode_mostly_changes": ["N5–H22", "O10–H22", "O14–H18", "O10–H18"], "free_energy_at_25_C_kJ_per_mol": {"ωB97M-V": 9.4, "PBE0-D3(BJ)": -0.9, "r²SCAN-D4": -17.3, "LC-ωPBE-D3(BJ)": 8.2, "ωB97M-V in C-PCM": 18.6}, "energy_without_thermal_terms_by_ωB97M-V_kJ_per_mol": -56.4, "centre": "Ge6", "centre's_charge": 1.83, "centre's_neighbours": [{"atoms": "Ge6–N5", "group": "NH(Ge), which leaves", "length_ang": 1.891, "bond_order": 0.68, "charge": -1.01, "hydrogen_bonds_accepted": 1}, {"atoms": "Ge6–F7", "group": "F", "length_ang": 1.867, "bond_order": 0.47, "charge": -0.61, "hydrogen_bonds_accepted": 0, "angle_from_the_leaving_atom": 89}, {"atoms": "Ge6–F8", "group": "F", "length_ang": 1.818, "bond_order": 0.53, "charge": -0.63, "hydrogen_bonds_accepted": 0, "angle_from_the_leaving_atom": 92}, {"atoms": "Ge6–F9", "group": "F", "length_ang": 1.773, "bond_order": 0.62, "charge": -0.57, "hydrogen_bonds_accepted": 0, "angle_from_the_leaving_atom": 125}, {"atoms": "Ge6–O12", "group": "OH", "length_ang": 1.795, "bond_order": 0.73, "charge": -0.84, "hydrogen_bonds_accepted": 1, "angle_from_the_leaving_atom": 113}], "other_changing_bonds": [{"atoms": "N5–H22", "length_ang": 1.384, "bond_order": 0.35}, {"atoms": "O10–H18", "length_ang": 1.143, "bond_order": 0.49}, {"atoms": "O10–H22", "length_ang": 1.161, "bond_order": 0.49}, {"atoms": "O14–H18", "length_ang": 1.287, "bond_order": 0.35}]}, {"point": "intermediate 3", "what": "an adduct", "molecules": "Ge₂H₆NO₄F₃ + H₂O₂ + 2 H₂O", "free_energy_at_25_C_kJ_per_mol": {"ωB97M-V": -25.5, "PBE0-D3(BJ)": -27.2, "r²SCAN-D4": -40.5, "LC-ωPBE-D3(BJ)": -20.8, "ωB97M-V in C-PCM": -14.0}, "energy_without_thermal_terms_by_ωB97M-V_kJ_per_mol": -109.5, "centre": "Ge6", "centre's_charge": 1.86, "centre's_neighbours": [{"atoms": "Ge6–N5", "group": "NH₂(Ge), which leaves", "length_ang": 1.938, "bond_order": 0.6, "charge": -0.89, "hydrogen_bonds_accepted": 0}, {"atoms": "Ge6–F7", "group": "F", "length_ang": 1.767, "bond_order": 0.63, "charge": -0.57, "hydrogen_bonds_accepted": 0, "angle_from_the_leaving_atom": 115}, {"atoms": "Ge6–F8", "group": "F", "length_ang": 1.812, "bond_order": 0.54, "charge": -0.62, "hydrogen_bonds_accepted": 0, "angle_from_the_leaving_atom": 89}, {"atoms": "Ge6–F9", "group": "F", "length_ang": 1.853, "bond_order": 0.49, "charge": -0.6, "hydrogen_bonds_accepted": 1, "angle_from_the_leaving_atom": 89}, {"atoms": "Ge6–O13", "group": "OH", "length_ang": 1.782, "bond_order": 0.76, "charge": -0.82, "hydrogen_bonds_accepted": 1, "angle_from_the_leaving_atom": 123}]}, {"point": "saddle 4", "what": "Between the two ends of its descents, Ge6–O11 forms and H24 moves from O11 to O12.", "unstable_mode_per_cm": "39i", "that_mode_mostly_changes": ["Ge6–O11"], "free_energy_at_25_C_kJ_per_mol": {"ωB97M-V": -11.6, "PBE0-D3(BJ)": -3.5, "r²SCAN-D4": -23.6, "LC-ωPBE-D3(BJ)": -3.9, "ωB97M-V in C-PCM": -7.4}, "energy_without_thermal_terms_by_ωB97M-V_kJ_per_mol": -91.4, "centre": "Ge6", "centre's_charge": 1.84, "centre's_neighbours": [{"atoms": "Ge6–N5", "group": "NH₂(Ge), which leaves", "length_ang": 1.958, "bond_order": 0.57, "charge": -0.87, "hydrogen_bonds_accepted": 0}, {"atoms": "Ge6–F7", "group": "F", "length_ang": 1.768, "bond_order": 0.62, "charge": -0.58, "hydrogen_bonds_accepted": 0, "angle_from_the_leaving_atom": 107}, {"atoms": "Ge6–F8", "group": "F", "length_ang": 1.813, "bond_order": 0.54, "charge": -0.62, "hydrogen_bonds_accepted": 0, "angle_from_the_leaving_atom": 87}, {"atoms": "Ge6–F9", "group": "F", "length_ang": 1.843, "bond_order": 0.5, "charge": -0.6, "hydrogen_bonds_accepted": 1, "angle_from_the_leaving_atom": 88}, {"atoms": "Ge6–O11", "group": "OH(O)", "length_ang": 2.93, "bond_order": 0.04, "charge": -0.41, "hydrogen_bonds_accepted": 0, "angle_from_the_leaving_atom": 64}, {"atoms": "Ge6–O13", "group": "OH", "length_ang": 1.783, "bond_order": 0.76, "charge": -0.82, "hydrogen_bonds_accepted": 1, "angle_from_the_leaving_atom": 138}]}, {"point": "intermediate 4", "what": "an adduct", "molecules": "Ge₂H₇NO₆F₃⁻ + H₃O⁺ + H₂O", "free_energy_at_25_C_kJ_per_mol": {"ωB97M-V": -41.0, "PBE0-D3(BJ)": -38.7, "r²SCAN-D4": -67.0, "LC-ωPBE-D3(BJ)": -36.1, "ωB97M-V in C-PCM": -40.5}, "energy_without_thermal_terms_by_ωB97M-V_kJ_per_mol": -121.9, "centre": "Ge6", "centre's_charge": 1.78, "centre's_neighbours": [{"atoms": "Ge6–N5", "group": "NH₂(Ge), which leaves", "length_ang": 2.048, "bond_order": 0.47, "charge": -0.88, "hydrogen_bonds_accepted": 0}, {"atoms": "Ge6–F7", "group": "F", "length_ang": 1.813, "bond_order": 0.54, "charge": -0.62, "hydrogen_bonds_accepted": 0, "angle_from_the_leaving_atom": 87}, {"atoms": "Ge6–F8", "group": "F", "length_ang": 1.83, "bond_order": 0.5, "charge": -0.61, "hydrogen_bonds_accepted": 1, "angle_from_the_leaving_atom": 88}, {"atoms": "Ge6–F9", "group": "F", "length_ang": 1.841, "bond_order": 0.5, "charge": -0.6, "hydrogen_bonds_accepted": 1, "angle_from_the_leaving_atom": 89}, {"atoms": "Ge6–O11", "group": "O(O)", "length_ang": 1.938, "bond_order": 0.49, "charge": -0.49, "hydrogen_bonds_accepted": 1, "angle_from_the_leaving_atom": 86}, {"atoms": "Ge6–O13", "group": "OH", "length_ang": 1.864, "bond_order": 0.59, "charge": -0.79, "hydrogen_bonds_accepted": 1, "angle_from_the_leaving_atom": 178}]}, {"point": "saddle 5", "what": "Between the two ends of its descents, H26 moves from O14 to O13.", "unstable_mode_per_cm": "358i", "that_mode_mostly_changes": ["O13–H26", "O14–H26"], "free_energy_at_25_C_kJ_per_mol": {"ωB97M-V": -45.3, "PBE0-D3(BJ)": -43.2, "r²SCAN-D4": -71.5, "LC-ωPBE-D3(BJ)": -40.8, "ωB97M-V in C-PCM": -46.1}, "energy_without_thermal_terms_by_ωB97M-V_kJ_per_mol": -122.6, "note": "By ωB97M-V, with the thermal terms, it lies under a neighbouring minimum, and so is no barrier from that side.", "centre": "Ge6", "centre's_charge": 1.78, "centre's_neighbours": [{"atoms": "Ge6–N5", "group": "NH₂(Ge), which leaves", "length_ang": 2.041, "bond_order": 0.48, "charge": -0.88, "hydrogen_bonds_accepted": 0}, {"atoms": "Ge6–F7", "group": "F", "length_ang": 1.81, "bond_order": 0.54, "charge": -0.62, "hydrogen_bonds_accepted": 0, "angle_from_the_leaving_atom": 87}, {"atoms": "Ge6–F8", "group": "F", "length_ang": 1.825, "bond_order": 0.5, "charge": -0.61, "hydrogen_bonds_accepted": 1, "angle_from_the_leaving_atom": 89}, {"atoms": "Ge6–F9", "group": "F", "length_ang": 1.838, "bond_order": 0.5, "charge": -0.6, "hydrogen_bonds_accepted": 1, "angle_from_the_leaving_atom": 90}, {"atoms": "Ge6–O11", "group": "O(O)", "length_ang": 1.929, "bond_order": 0.5, "charge": -0.5, "hydrogen_bonds_accepted": 1, "angle_from_the_leaving_atom": 87}, {"atoms": "Ge6–O13", "group": "OH", "length_ang": 1.883, "bond_order": 0.56, "charge": -0.76, "hydrogen_bonds_accepted": 1, "angle_from_the_leaving_atom": 178}], "other_changing_bonds": [{"atoms": "O13–H26", "length_ang": 1.257, "bond_order": 0.37}, {"atoms": "O14–H26", "length_ang": 1.161, "bond_order": 0.46}]}, {"point": "intermediate 5", "what": "an adduct", "molecules": "Ge₂H₈NO₆F₃ + 2 H₂O", "free_energy_at_25_C_kJ_per_mol": {"ωB97M-V": -44.6, "PBE0-D3(BJ)": -39.5, "r²SCAN-D4": -60.7, "LC-ωPBE-D3(BJ)": -38.3, "ωB97M-V in C-PCM": -32.1}, "energy_without_thermal_terms_by_ωB97M-V_kJ_per_mol": -129.9, "centre": "Ge6", "centre's_charge": 1.79, "centre's_neighbours": [{"atoms": "Ge6–N5", "group": "NH₂(Ge), which leaves", "length_ang": 2.063, "bond_order": 0.46, "charge": -0.89, "hydrogen_bonds_accepted": 0}, {"atoms": "Ge6–F7", "group": "F", "length_ang": 1.822, "bond_order": 0.52, "charge": -0.63, "hydrogen_bonds_accepted": 0, "angle_from_the_leaving_atom": 86}, {"atoms": "Ge6–F8", "group": "F", "length_ang": 1.814, "bond_order": 0.54, "charge": -0.62, "hydrogen_bonds_accepted": 0, "angle_from_the_leaving_atom": 177}, {"atoms": "Ge6–F9", "group": "F", "length_ang": 1.821, "bond_order": 0.53, "charge": -0.62, "hydrogen_bonds_accepted": 0, "angle_from_the_leaving_atom": 87}, {"atoms": "Ge6–O10", "group": "O(O)", "length_ang": 1.874, "bond_order": 0.6, "charge": -0.54, "hydrogen_bonds_accepted": 0, "angle_from_the_leaving_atom": 95}, {"atoms": "Ge6–O13", "group": "OH₂", "length_ang": 1.988, "bond_order": 0.42, "charge": -0.69, "hydrogen_bonds_accepted": 0, "angle_from_the_leaving_atom": 92}]}, {"point": "held point 1", "what": "No clearly lower saddle was found for this part, in which Ge6–N5 breaks. So B3LYP-D4 held that bond at a series of lengths, and relaxed each structure from its neighbour, starting from an arrangement that the learned potential had searched for. This is that scan's highest point.", "scan's_lengths_ang": [2.06, 2.13, 2.28, 2.44, 2.6, 2.77, 2.93, 3.09, 3.26, 3.42, 3.58], "scan's_B3LYP-D4_energies_above_a_minimum_with_the_bond_whole_kJ_per_mol": [12.0, 12.8, 20.3, 31.3, 41.8, 50.3, 56.3, 60.3, 62.4, 63.4, 63.7], "free_energy_at_25_C_kJ_per_mol": {"ωB97M-V": 3.5, "PBE0-D3(BJ)": 4.0, "r²SCAN-D4": -17.5, "LC-ωPBE-D3(BJ)": 9.3, "ωB97M-V in C-PCM": 6.1}, "energy_without_thermal_terms_by_ωB97M-V_kJ_per_mol": -68.3, "centre": "Ge6", "centre's_charge": 1.87, "centre's_neighbours": [{"atoms": "Ge6–N5", "group": "NH₂(Ge), which leaves", "length_ang": 3.579, "bond_order": 0, "charge": -0.97, "hydrogen_bonds_accepted": 0}, {"atoms": "Ge6–F7", "group": "F", "length_ang": 1.765, "bond_order": 0.62, "charge": -0.58, "hydrogen_bonds_accepted": 0, "angle_from_the_leaving_atom": 174}, {"atoms": "Ge6–F8", "group": "F", "length_ang": 1.806, "bond_order": 0.54, "charge": -0.61, "hydrogen_bonds_accepted": 0, "angle_from_the_leaving_atom": 87}, {"atoms": "Ge6–F9", "group": "F", "length_ang": 1.818, "bond_order": 0.53, "charge": -0.58, "hydrogen_bonds_accepted": 1, "angle_from_the_leaving_atom": 87}, {"atoms": "Ge6–O10", "group": "O(O)", "length_ang": 1.821, "bond_order": 0.71, "charge": -0.51, "hydrogen_bonds_accepted": 0, "angle_from_the_leaving_atom": 71}, {"atoms": "Ge6–O13", "group": "OH₂", "length_ang": 1.854, "bond_order": 0.58, "charge": -0.69, "hydrogen_bonds_accepted": 0, "angle_from_the_leaving_atom": 66}]}, {"point": "the products' complex", "molecules": "GeH₂O₃F₃⁻ + GeH₆NO₃⁺ + 2 H₂O", "free_energy_at_25_C_kJ_per_mol": {"ωB97M-V": -35.9, "PBE0-D3(BJ)": -38.6, "r²SCAN-D4": -55.4, "LC-ωPBE-D3(BJ)": -31.8, "ωB97M-V in C-PCM": -20.6}, "energy_without_thermal_terms_by_ωB97M-V_kJ_per_mol": -122.0, "centre": "Ge6", "centre's_charge": 1.85, "centre's_neighbours": [{"atoms": "Ge6–N5", "group": "NH₃(Ge), which leaves", "length_ang": 3.858, "bond_order": 0, "charge": -0.76, "hydrogen_bonds_accepted": 0}, {"atoms": "Ge6–F7", "group": "F", "length_ang": 1.806, "bond_order": 0.55, "charge": -0.61, "hydrogen_bonds_accepted": 0}, {"atoms": "Ge6–F8", "group": "F", "length_ang": 1.85, "bond_order": 0.49, "charge": -0.61, "hydrogen_bonds_accepted": 1}, {"atoms": "Ge6–F9", "group": "F", "length_ang": 1.773, "bond_order": 0.61, "charge": -0.58, "hydrogen_bonds_accepted": 0}, {"atoms": "Ge6–O11", "group": "O(O)", "length_ang": 1.84, "bond_order": 0.66, "charge": -0.51, "hydrogen_bonds_accepted": 1}, {"atoms": "Ge6–O12", "group": "OH", "length_ang": 1.801, "bond_order": 0.71, "charge": -0.83, "hydrogen_bonds_accepted": 1}]}], "barrier": {"at_25_C_kJ_per_mol": {"ωB97M-V": 52.9, "PBE0-D3(BJ)": 51.9, "r²SCAN-D4": 49.5, "LC-ωPBE-D3(BJ)": 55.0, "ωB97M-V in C-PCM": 51.1}, "range_over_the_methods_kJ_per_mol": 5.5, "that_range_as_percent_of_ωB97M-V's_barrier": 10, "by_ωB97M-V_it_runs": "from intermediate 9, a side well that is reached more easily than that top, to held point 1", "its_parts_by_ωB97M-V_kJ_per_mol": {"energy_in_a_vacuum": 77.6, "the_continuum": -9.2, "zero_point_energy": -12.8, "thermal_enthalpy": 2.2, "minus_T_times_entropy": -4.9}, "the_same_rise_by_the_structures'_B3LYP-D4_kJ_per_mol": 51.2, "the_same_rise_in_repeats_kJ_per_mol": {"ωB97M-V/def2-QZVPPD": 50.9, "ωB97M-V by Psi4": 54.6}}, "rates": [{"celsius": 25, "barrier_by_ωB97M-V_kJ_per_mol": 52.9, "log10_of_the_rate_per_second_with_1_mol_per_L_of_etchant": {"ωB97M-V": 3.5, "PBE0-D3(BJ)": 3.7, "r²SCAN-D4": 4.1, "LC-ωPBE-D3(BJ)": 3.2, "ωB97M-V in C-PCM": 3.8}}, {"celsius": 80, "barrier_by_ωB97M-V_kJ_per_mol": 52.3, "log10_of_the_rate_per_second_with_1_mol_per_L_of_etchant": {"ωB97M-V": 5.1, "PBE0-D3(BJ)": 5.3, "r²SCAN-D4": 5.6, "LC-ωPBE-D3(BJ)": 4.8, "ωB97M-V in C-PCM": 5.2}}], "another_path": {"mechanism": "associative: the centre takes a new group, and the bond breaks afterwards", "points": ["the reactants' complex", {"point": "saddle 6", "what": "Between the two ends of its descents, Ge6–O10 forms.", "unstable_mode_per_cm": "54i", "that_mode_mostly_changes": ["Ge6–O10"], "free_energy_at_25_C_kJ_per_mol": {"ωB97M-V": 31.3, "PBE0-D3(BJ)": 28.8, "r²SCAN-D4": 25.3, "LC-ωPBE-D3(BJ)": 35.8, "ωB97M-V in C-PCM": 32.8}, "energy_without_thermal_terms_by_ωB97M-V_kJ_per_mol": -39.9, "centre": "Ge6", "centre's_charge": 1.92, "centre's_neighbours": [{"atoms": "Ge6–N5", "group": "NH(Ge), which leaves", "length_ang": 1.776, "bond_order": 0.92, "charge": -1.09, "hydrogen_bonds_accepted": 0}, {"atoms": "Ge6–F7", "group": "F", "length_ang": 1.744, "bond_order": 0.65, "charge": -0.55, "hydrogen_bonds_accepted": 0, "angle_from_the_leaving_atom": 119}, {"atoms": "Ge6–F8", "group": "F", "length_ang": 1.742, "bond_order": 0.66, "charge": -0.55, "hydrogen_bonds_accepted": 0, "angle_from_the_leaving_atom": 111}, {"atoms": "Ge6–F9", "group": "F", "length_ang": 1.74, "bond_order": 0.67, "charge": -0.55, "hydrogen_bonds_accepted": 0, "angle_from_the_leaving_atom": 114}, {"atoms": "Ge6–O10", "group": "OH(O)", "length_ang": 3.168, "bond_order": 0, "charge": -0.45, "hydrogen_bonds_accepted": 1, "angle_from_the_leaving_atom": 68}]}, {"point": "intermediate 6", "what": "an adduct", "molecules": "Ge₂H₆NO₅F₃ + 3 H₂O", "free_energy_at_25_C_kJ_per_mol": {"ωB97M-V": 9.2, "PBE0-D3(BJ)": 5.9, "r²SCAN-D4": -6.5, "LC-ωPBE-D3(BJ)": 12.7, "ωB97M-V in C-PCM": 13.1}, "energy_without_thermal_terms_by_ωB97M-V_kJ_per_mol": -66.4, "centre": "Ge6", "centre's_charge": 1.85, "centre's_neighbours": [{"atoms": "Ge6–N5", "group": "NH(Ge), which leaves", "length_ang": 1.803, "bond_order": 0.85, "charge": -1.09, "hydrogen_bonds_accepted": 0}, {"atoms": "Ge6–F7", "group": "F", "length_ang": 1.776, "bond_order": 0.59, "charge": -0.57, "hydrogen_bonds_accepted": 1, "angle_from_the_leaving_atom": 122}, {"atoms": "Ge6–F8", "group": "F", "length_ang": 1.801, "bond_order": 0.56, "charge": -0.61, "hydrogen_bonds_accepted": 0, "angle_from_the_leaving_atom": 96}, {"atoms": "Ge6–F9", "group": "F", "length_ang": 1.765, "bond_order": 0.62, "charge": -0.57, "hydrogen_bonds_accepted": 0, "angle_from_the_leaving_atom": 121}, {"atoms": "Ge6–O11", "group": "OH(O)", "length_ang": 2.04, "bond_order": 0.38, "charge": -0.37, "hydrogen_bonds_accepted": 0, "angle_from_the_leaving_atom": 97}]}, {"point": "saddle 7", "what": "Between the two ends of its descents, H20 moves from O11 to O14 and H25 moves from O14 to O12.", "unstable_mode_per_cm": "436i", "that_mode_mostly_changes": ["O14–H20", "O11–H20"], "free_energy_at_25_C_kJ_per_mol": {"ωB97M-V": 8.0, "PBE0-D3(BJ)": 2.2, "r²SCAN-D4": -12.6, "LC-ωPBE-D3(BJ)": 9.3, "ωB97M-V in C-PCM": 14.6}, "energy_without_thermal_terms_by_ωB97M-V_kJ_per_mol": -61.0, "note": "By ωB97M-V, with the thermal terms, it lies under a neighbouring minimum, and so is no barrier from that side.", "centre": "Ge6", "centre's_charge": 1.83, "centre's_neighbours": [{"atoms": "Ge6–N5", "group": "NH(Ge), which leaves", "length_ang": 1.811, "bond_order": 0.84, "charge": -1.09, "hydrogen_bonds_accepted": 0}, {"atoms": "Ge6–F7", "group": "F", "length_ang": 1.785, "bond_order": 0.58, "charge": -0.57, "hydrogen_bonds_accepted": 1, "angle_from_the_leaving_atom": 121}, {"atoms": "Ge6–F8", "group": "F", "length_ang": 1.814, "bond_order": 0.55, "charge": -0.62, "hydrogen_bonds_accepted": 0, "angle_from_the_leaving_atom": 95}, {"atoms": "Ge6–F9", "group": "F", "length_ang": 1.774, "bond_order": 0.61, "charge": -0.58, "hydrogen_bonds_accepted": 0, "angle_from_the_leaving_atom": 121}, {"atoms": "Ge6–O11", "group": "OH(O)", "length_ang": 1.971, "bond_order": 0.45, "charge": -0.42, "hydrogen_bonds_accepted": 0, "angle_from_the_leaving_atom": 98}], "other_changing_bonds": [{"atoms": "O11–H20", "length_ang": 1.2, "bond_order": 0.42}, {"atoms": "O12–H25", "length_ang": 1.549, "bond_order": 0.18}, {"atoms": "O14–H20", "length_ang": 1.212, "bond_order": 0.41}, {"atoms": "O14–H25", "length_ang": 1.027, "bond_order": 0.65}]}, {"point": "intermediate 7", "what": "an adduct", "molecules": "Ge₂H₅NO₅F₃⁻ + H₃O⁺ + 2 H₂O", "free_energy_at_25_C_kJ_per_mol": {"ωB97M-V": 8.0, "PBE0-D3(BJ)": 2.9, "r²SCAN-D4": -10.3, "LC-ωPBE-D3(BJ)": 10.1, "ωB97M-V in C-PCM": 12.6}, "energy_without_thermal_terms_by_ωB97M-V_kJ_per_mol": -67.8, "centre": "Ge6", "centre's_charge": 1.83, "centre's_neighbours": [{"atoms": "Ge6–N5", "group": "NH(Ge), which leaves", "length_ang": 1.825, "bond_order": 0.81, "charge": -1.09, "hydrogen_bonds_accepted": 0}, {"atoms": "Ge6–F7", "group": "F", "length_ang": 1.789, "bond_order": 0.58, "charge": -0.59, "hydrogen_bonds_accepted": 0, "angle_from_the_leaving_atom": 121}, {"atoms": "Ge6–F8", "group": "F", "length_ang": 1.783, "bond_order": 0.6, "charge": -0.59, "hydrogen_bonds_accepted": 0, "angle_from_the_leaving_atom": 120}, {"atoms": "Ge6–F9", "group": "F", "length_ang": 1.825, "bond_order": 0.54, "charge": -0.63, "hydrogen_bonds_accepted": 0, "angle_from_the_leaving_atom": 93}, {"atoms": "Ge6–O10", "group": "O(O)", "length_ang": 1.923, "bond_order": 0.51, "charge": -0.49, "hydrogen_bonds_accepted": 1, "angle_from_the_leaving_atom": 98}]}, {"point": "saddle 8", "what": "Between the two ends of its descents, H18 moves from O12 to N5.", "unstable_mode_per_cm": "931i", "that_mode_mostly_changes": ["N5–H18", "O12–H18"], "free_energy_at_25_C_kJ_per_mol": {"ωB97M-V": 4.2, "PBE0-D3(BJ)": -2.5, "r²SCAN-D4": -20.4, "LC-ωPBE-D3(BJ)": 7.0, "ωB97M-V in C-PCM": 16.0}, "energy_without_thermal_terms_by_ωB97M-V_kJ_per_mol": -67.2, "note": "By ωB97M-V, with the thermal terms, it lies under a neighbouring minimum, and so is no barrier from that side.", "centre": "Ge6", "centre's_charge": 1.82, "centre's_neighbours": [{"atoms": "Ge6–N5", "group": "NH(Ge), which leaves", "length_ang": 1.895, "bond_order": 0.67, "charge": -0.99, "hydrogen_bonds_accepted": 1}, {"atoms": "Ge6–F7", "group": "F", "length_ang": 1.837, "bond_order": 0.51, "charge": -0.6, "hydrogen_bonds_accepted": 0, "angle_from_the_leaving_atom": 91}, {"atoms": "Ge6–F8", "group": "F", "length_ang": 1.845, "bond_order": 0.49, "charge": -0.6, "hydrogen_bonds_accepted": 1, "angle_from_the_leaving_atom": 92}, {"atoms": "Ge6–F9", "group": "F", "length_ang": 1.774, "bond_order": 0.62, "charge": -0.57, "hydrogen_bonds_accepted": 0, "angle_from_the_leaving_atom": 120}, {"atoms": "Ge6–O11", "group": "O(O)", "length_ang": 1.821, "bond_order": 0.71, "charge": -0.51, "hydrogen_bonds_accepted": 0, "angle_from_the_leaving_atom": 118}], "other_changing_bonds": [{"atoms": "N5–H18", "length_ang": 1.312, "bond_order": 0.41}, {"atoms": "O12–H18", "length_ang": 1.21, "bond_order": 0.43}]}, {"point": "intermediate 8", "what": "an adduct", "molecules": "Ge₂H₆NO₅F₃ + 3 H₂O", "free_energy_at_25_C_kJ_per_mol": {"ωB97M-V": -10.2, "PBE0-D3(BJ)": -13.0, "r²SCAN-D4": -27.0, "LC-ωPBE-D3(BJ)": -5.8, "ωB97M-V in C-PCM": -1.4}, "energy_without_thermal_terms_by_ωB97M-V_kJ_per_mol": -90.1, "centre": "Ge6", "centre's_charge": 1.85, "centre's_neighbours": [{"atoms": "Ge6–N5", "group": "NH₂(Ge), which leaves", "length_ang": 1.943, "bond_order": 0.58, "charge": -0.9, "hydrogen_bonds_accepted": 0}, {"atoms": "Ge6–F7", "group": "F", "length_ang": 1.816, "bond_order": 0.54, "charge": -0.62, "hydrogen_bonds_accepted": 0, "angle_from_the_leaving_atom": 89}, {"atoms": "Ge6–F8", "group": "F", "length_ang": 1.825, "bond_order": 0.52, "charge": -0.6, "hydrogen_bonds_accepted": 0, "angle_from_the_leaving_atom": 89}, {"atoms": "Ge6–F9", "group": "F", "length_ang": 1.77, "bond_order": 0.63, "charge": -0.57, "hydrogen_bonds_accepted": 0, "angle_from_the_leaving_atom": 118}, {"atoms": "Ge6–O10", "group": "O(O)", "length_ang": 1.815, "bond_order": 0.72, "charge": -0.51, "hydrogen_bonds_accepted": 0, "angle_from_the_leaving_atom": 119}]}, {"point": "saddle 9", "what": "Between the two ends of its descents, Ge6–O13 forms.", "unstable_mode_per_cm": "50i", "that_mode_mostly_changes": ["Ge6–O13"], "free_energy_at_25_C_kJ_per_mol": {"ωB97M-V": -5.0, "PBE0-D3(BJ)": -4.8, "r²SCAN-D4": -23.1, "LC-ωPBE-D3(BJ)": 2.0, "ωB97M-V in C-PCM": -6.4}, "energy_without_thermal_terms_by_ωB97M-V_kJ_per_mol": -83.7, "centre": "Ge6", "centre's_charge": 1.84, "centre's_neighbours": [{"atoms": "Ge6–N5", "group": "NH₂(Ge), which leaves", "length_ang": 2.035, "bond_order": 0.49, "charge": -0.89, "hydrogen_bonds_accepted": 0}, {"atoms": "Ge6–F7", "group": "F", "length_ang": 1.786, "bond_order": 0.6, "charge": -0.59, "hydrogen_bonds_accepted": 0, "angle_from_the_leaving_atom": 174}, {"atoms": "Ge6–F8", "group": "F", "length_ang": 1.788, "bond_order": 0.57, "charge": -0.57, "hydrogen_bonds_accepted": 0, "angle_from_the_leaving_atom": 86}, {"atoms": "Ge6–F9", "group": "F", "length_ang": 1.769, "bond_order": 0.61, "charge": -0.58, "hydrogen_bonds_accepted": 0, "angle_from_the_leaving_atom": 91}, {"atoms": "Ge6–O11", "group": "O(O)", "length_ang": 1.818, "bond_order": 0.71, "charge": -0.52, "hydrogen_bonds_accepted": 0, "angle_from_the_leaving_atom": 83}, {"atoms": "Ge6–O13", "group": "OH₂", "length_ang": 3.184, "bond_order": 0.04, "charge": -0.75, "hydrogen_bonds_accepted": 1, "angle_from_the_leaving_atom": 95}]}, "intermediate 5", "held point 1", "the products' complex"], "barrier_at_25_C_kJ_per_mol": {"ωB97M-V": 52.9, "PBE0-D3(BJ)": 51.9, "r²SCAN-D4": 49.5, "LC-ωPBE-D3(BJ)": 55.0, "ωB97M-V in C-PCM": 51.1}}, "other_minima": [{"point": "intermediate 9", "what": "an adduct", "molecules": "Ge₂H₈NO₅F₃ + H₂O₂ + H₂O", "free_energy_at_25_C_kJ_per_mol": {"ωB97M-V": -49.3, "PBE0-D3(BJ)": -47.8, "r²SCAN-D4": -67.0, "LC-ωPBE-D3(BJ)": -45.7, "ωB97M-V in C-PCM": -45.0}, "energy_without_thermal_terms_by_ωB97M-V_kJ_per_mol": -136.6, "centre": "Ge6", "centre's_charge": 1.81, "centre's_neighbours": [{"atoms": "Ge6–N5", "group": "NH₂(Ge), which leaves", "length_ang": 2.057, "bond_order": 0.46, "charge": -0.89, "hydrogen_bonds_accepted": 0}, {"atoms": "Ge6–F7", "group": "F", "length_ang": 1.81, "bond_order": 0.55, "charge": -0.62, "hydrogen_bonds_accepted": 0, "angle_from_the_leaving_atom": 89}, {"atoms": "Ge6–F8", "group": "F", "length_ang": 1.81, "bond_order": 0.55, "charge": -0.61, "hydrogen_bonds_accepted": 0, "angle_from_the_leaving_atom": 175}, {"atoms": "Ge6–F9", "group": "F", "length_ang": 1.818, "bond_order": 0.54, "charge": -0.62, "hydrogen_bonds_accepted": 0, "angle_from_the_leaving_atom": 86}, {"atoms": "Ge6–O13", "group": "OH", "length_ang": 1.86, "bond_order": 0.59, "charge": -0.82, "hydrogen_bonds_accepted": 2, "angle_from_the_leaving_atom": 90}, {"atoms": "Ge6–O14", "group": "OH₂", "length_ang": 2.009, "bond_order": 0.39, "charge": -0.67, "hydrogen_bonds_accepted": 0, "angle_from_the_leaving_atom": 87}]}], "ways_into_side_wells": [{"from": "intermediate 3", "to": "intermediate 9", "point": "saddle 10", "what": "Between the two ends of its descents, Ge6–O13 forms.", "unstable_mode_per_cm": "85i", "that_mode_mostly_changes": ["Ge6–O13"], "free_energy_at_25_C_kJ_per_mol": {"ωB97M-V": -14.8, "PBE0-D3(BJ)": -12.4, "r²SCAN-D4": -26.0, "LC-ωPBE-D3(BJ)": -10.0, "ωB97M-V in C-PCM": -0.3}, "energy_without_thermal_terms_by_ωB97M-V_kJ_per_mol": -95.0, "centre": "Ge6", "centre's_charge": 1.84, "centre's_neighbours": [{"atoms": "Ge6–N5", "group": "NH₂(Ge), which leaves", "length_ang": 1.964, "bond_order": 0.57, "charge": -0.87, "hydrogen_bonds_accepted": 0}, {"atoms": "Ge6–F7", "group": "F", "length_ang": 1.764, "bond_order": 0.62, "charge": -0.58, "hydrogen_bonds_accepted": 0, "angle_from_the_leaving_atom": 106}, {"atoms": "Ge6–F8", "group": "F", "length_ang": 1.843, "bond_order": 0.5, "charge": -0.6, "hydrogen_bonds_accepted": 1, "angle_from_the_leaving_atom": 87}, {"atoms": "Ge6–F9", "group": "F", "length_ang": 1.825, "bond_order": 0.51, "charge": -0.61, "hydrogen_bonds_accepted": 0, "angle_from_the_leaving_atom": 86}, {"atoms": "Ge6–O13", "group": "OH₂", "length_ang": 3.212, "bond_order": 0.03, "charge": -0.76, "hydrogen_bonds_accepted": 1, "angle_from_the_leaving_atom": 69}, {"atoms": "Ge6–O14", "group": "OH", "length_ang": 1.772, "bond_order": 0.8, "charge": -0.85, "hydrogen_bonds_accepted": 0, "angle_from_the_leaving_atom": 139}]}], "net_reaction": {"about": "That bond's reaction with the neutral reagent, between separate molecules in the continuum with no explicit water, each at 1 mol/L but for water, which is pure. Against eight measured equilibria, ωB97M-V's net reactions are 28 kJ/mol (109%) too favourable for the four in which HF replaces a borate's OH, and 6 (47%) off on average for the rest.", "smiles": "OO + [OH][Ge]([OH])([OH])[NH][Ge]([F])([F])[F] >> O[O][Ge]([F])([F])[F] + [NH2][Ge]([OH])([OH])[OH]", "free_energy_at_25_C_kJ_per_mol": {"ωB97M-V": 29.6, "PBE0-D3(BJ)": 30.9, "r²SCAN-D4": 22.7, "LC-ωPBE-D3(BJ)": 36.0, "CCSD(T)": 29.0, "ωB97M-V in C-PCM": 28.1}, "energy_without_thermal_terms_by_ωB97M-V_kJ_per_mol": 33.6}, "other_saddles_or_held_points": {"about": "These are the structures' own B3LYP-D4 energies, with no thermal terms, above the reactants' complex. None is on the paths above.", "list": [{"between": ["the products' complex", "intermediate 4"], "is_a_saddle": true, "energy_kJ_per_mol": -20.2, "changing_bonds_ang": ["N–Ge 3.23"]}, {"between": ["the reactants' complex", "intermediate 7"], "is_a_saddle": false, "energy_kJ_per_mol": 9.7, "changing_bonds_ang": ["Ge–O 3.46"]}]}, "starts_in_the_search": 9490, "doubts": ["Some of these results are doubtful; see the notes after them."], "series": ["MF₃–NHM(OH)₃, in which what changes is the element M", "GeF₃–NHGe(OH)₃ with each etchant"], "structures_ang": {"the separate cluster": ["O 1.039 1.197 2.059", "Ge 0.008 0.064 1.167", "O 0.820 -1.444 0.696", "O -1.320 -0.127 2.325", "N -0.553 0.661 -0.472", "Ge -0.127 0.010 -2.067", "F 1.577 -0.070 -2.419", "F -0.810 0.944 -3.364", "F -0.643 -1.625 -2.378", "H 1.825 1.457 1.552", "H 1.351 -1.845 1.404", "H -2.018 -0.716 1.994", "H -1.149 1.492 -0.496"], "the reactants' complex": ["O -1.858 -0.013 1.524", "Ge -0.516 0.721 0.645", "O 1.074 0.550 1.425", "O -0.822 2.467 0.482", "N -0.404 0.044 -1.056", "Ge -1.463 -1.084 -1.907", "F -3.152 -0.670 -1.864", "F -1.059 -1.269 -3.587", "F -1.496 -2.739 -1.325", "O 3.035 1.177 -0.403", "O 2.256 1.210 -1.617", "O 1.329 -2.022 2.128", "O -1.304 -2.696 1.573", "O 1.009 3.569 -1.316", "H -1.738 -0.993 1.610", "H -1.444 -3.005 0.660", "H -0.806 2.941 1.331", "H 0.512 0.216 -1.499", "H 1.231 -0.401 1.698", "H 0.542 3.880 -2.107", "H 1.837 2.118 -1.585", "H -1.776 -3.327 2.140", "H 2.366 0.922 0.285", "H 0.426 -2.361 1.929", "H 1.920 -2.510 1.535", "H 0.301 3.276 -0.697"], "saddle 1": ["O 0.615 1.532 1.367", "Ge 0.175 1.381 -0.361", "O 1.412 2.023 -1.444", "O -1.311 2.222 -0.788", "N 0.090 -0.470 -0.531", "Ge -0.380 -1.573 0.802", "F -0.562 -3.218 0.276", "F -1.853 -1.234 1.680", "F 0.804 -1.657 2.072", "O 3.444 0.195 -0.903", "O 2.875 -1.098 -1.189", "O -3.380 0.569 -0.099", "O -2.410 -1.453 -1.793", "O 3.115 0.353 1.741", "H 0.497 2.426 1.727", "H -2.883 -0.793 -1.241", "H -2.107 1.696 -0.518", "H -0.460 -0.747 -1.358", "H 2.230 1.474 -1.361", "H 2.244 0.811 1.717", "H 1.909 -0.957 -1.028", "H -2.884 -2.285 -1.653", "H 3.417 0.236 0.100", "H -4.286 0.914 -0.071", "H -3.218 0.188 0.780", "H 2.905 -0.533 2.076"], "intermediate 1": ["O -1.439 0.153 -1.164", "Ge -0.262 -1.199 -1.137", "O 1.067 -0.598 -2.184", "O -0.945 -2.680 -1.844", "N 0.192 -1.662 0.548", "Ge 0.661 -0.816 2.085", "F 2.073 0.258 2.200", "F 1.685 -2.199 2.672", "F -0.373 -1.017 3.516", "O -0.446 2.718 -0.939", "O 0.527 2.585 0.112", "O 2.526 1.503 -1.188", "O -0.351 0.820 1.806", "O -2.840 0.494 1.171", "H -1.911 0.197 -2.013", "H -1.345 0.694 1.634", "H -1.013 -2.637 -2.812", "H 0.537 -2.625 0.561", "H 1.675 -1.311 -2.443", "H -2.580 0.271 0.249", "H 1.338 2.211 -0.363", "H 0.010 1.492 1.140", "H -0.820 1.803 -1.013", "H 2.068 0.711 -1.558", "H 3.188 1.151 -0.574", "H -3.223 -0.318 1.537"], "saddle 2": ["O -2.011 1.146 1.061", "Ge -1.114 -0.203 1.824", "O -1.943 -0.885 3.239", "O 0.378 0.641 2.338", "N -0.865 -1.546 0.629", "Ge -1.049 -1.420 -1.181", "F 0.471 -2.436 -1.507", "F -1.940 -2.625 -2.129", "F -2.601 -0.435 -1.092", "O 2.370 0.006 -1.878", "O 2.903 -1.295 -1.557", "O -0.592 2.137 -1.003", "O -0.297 -0.008 -2.090", "O 2.352 1.215 0.474", "H -2.662 0.783 0.428", "H -0.464 1.085 -1.568", "H 0.813 0.208 3.092", "H -0.127 -2.197 0.906", "H -1.995 -0.262 3.984", "H 1.620 1.016 1.105", "H 2.081 -1.837 -1.483", "H 0.699 -0.088 -2.149", "H 2.363 0.473 -0.987", "H 0.296 2.425 -0.723", "H -1.089 1.919 -0.163", "H 2.403 2.182 0.431"], "intermediate 2": ["O -2.834 -1.203 0.002", "Ge -1.160 -1.572 0.456", "O -1.337 -3.108 1.325", "O -0.156 -1.814 -1.027", "N -0.279 -0.303 1.440", "Ge -0.583 1.513 1.367", "F -1.560 1.329 -0.219", "F -2.038 2.249 2.078", "F 0.307 1.809 2.943", "O 2.422 -0.914 0.749", "O 2.368 -0.893 -0.690", "O 1.671 1.461 -1.552", "O 0.532 2.619 0.472", "O -0.456 0.543 -2.578", "H -2.906 -0.262 -0.241", "H -0.137 -0.614 2.406", "H -0.388 -2.625 -1.510", "H 1.526 -0.569 1.016", "H -0.483 -3.514 1.550", "H -0.358 -0.379 -2.253", "H 1.534 -1.393 -0.905", "H 1.184 3.003 1.083", "H 1.288 1.965 -0.754", "H 2.053 0.595 -1.182", "H 0.831 1.137 -2.077", "H -1.043 0.938 -1.900"], "saddle 3": ["O 1.955 0.083 2.619", "Ge 1.193 -0.237 1.051", "O 1.719 -1.864 0.568", "O 1.749 0.861 -0.243", "N -0.674 -0.298 1.061", "Ge -1.582 1.265 1.615", "F 0.046 2.179 1.575", "F -3.149 0.358 1.778", "F -1.750 1.813 3.293", "O -1.447 -0.643 -1.338", "O -2.521 0.243 -1.695", "O -2.232 2.220 0.241", "O 1.831 -2.415 -2.168", "O 0.581 -0.083 -2.547", "H 1.719 0.961 2.963", "H 2.555 -2.134 0.984", "H 1.466 1.772 -0.047", "H -0.531 -0.350 -1.956", "H -1.007 -1.121 1.577", "H -2.395 1.040 -1.115", "H -1.607 2.914 -0.028", "H -1.129 -0.498 -0.231", "H 1.799 -2.318 -1.189", "H 1.294 -3.198 -2.364", "H 1.068 0.417 -1.845", "H 1.049 -0.968 -2.559"], "intermediate 3": ["O -0.342 0.153 2.692", "Ge -0.207 -0.668 1.160", "O -1.687 -0.591 0.204", "O 0.401 -2.280 1.504", "N 1.159 0.188 0.052", "Ge 0.990 2.048 -0.464", "F 2.343 2.686 -1.406", "F 1.812 2.523 1.079", "F 0.195 1.518 -2.052", "O 0.518 -1.553 -2.269", "O -0.787 -0.954 -2.459", "O 0.026 -3.753 -0.767", "O -0.426 3.042 -0.039", "O -1.462 2.553 2.466", "H -0.760 1.064 2.630", "H -1.516 -0.806 -0.743", "H 0.295 -2.879 0.722", "H 2.058 0.080 0.543", "H 0.294 -2.373 -1.751", "H 1.209 -0.401 -0.805", "H 0.627 -4.493 -0.951", "H -0.869 -4.125 -0.835", "H -1.109 2.995 -0.729", "H -0.545 0.003 -2.457", "H -1.098 3.198 3.091", "H -1.119 2.825 1.583"], "saddle 4": ["O 3.409 0.571 1.033", "Ge 1.731 -0.014 1.023", "O 1.700 -1.161 -0.318", "O 1.415 -0.550 2.677", "N 0.887 1.692 0.677", "Ge -0.404 1.934 -0.777", "F -0.408 3.653 -1.191", "F 0.957 1.577 -1.920", "F -1.697 2.209 0.507", "O -1.608 -0.103 1.982", "O -0.781 -0.463 0.865", "O -1.684 -2.593 -0.295", "O -1.490 0.922 -1.764", "O -0.769 -1.603 -2.651", "H 4.060 -0.145 1.115", "H 0.891 -1.693 -0.390", "H 0.477 -0.770 2.815", "H 1.648 2.367 0.514", "H -1.915 0.784 1.695", "H 0.429 1.986 1.551", "H -1.333 -2.373 -1.198", "H -1.212 -3.394 -0.019", "H -2.350 0.808 -1.327", "H -1.197 -1.311 0.494", "H 0.197 -1.659 -2.710", "H -0.953 -0.671 -2.389"], "intermediate 4": ["O 3.496 0.606 2.356", "Ge 1.967 0.154 1.575", "O 2.335 -1.114 0.391", "O 0.993 -0.264 2.981", "N 1.241 1.646 0.632", "Ge -0.372 1.224 -0.559", "F 0.060 2.715 -1.496", "F 0.718 0.142 -1.553", "F -1.450 2.164 0.601", "O -1.454 -0.217 1.704", "O -0.592 -0.352 0.548", "O -1.115 -2.714 -0.568", "O -1.800 0.829 -1.689", "O -2.151 -1.468 -2.499", "H 4.221 0.721 1.720", "H 1.809 -0.982 -0.423", "H 0.037 -0.310 2.749", "H 1.976 2.070 0.053", "H -1.747 0.721 1.655", "H 0.967 2.368 1.309", "H -1.709 -2.070 -1.769", "H -0.284 -3.170 -0.772", "H -2.631 1.221 -1.377", "H -0.856 -1.885 -0.079", "H -1.656 -1.591 -3.328", "H -2.002 -0.446 -2.162"], "saddle 5": ["O 3.500 0.799 2.385", "Ge 2.017 0.253 1.580", "O 2.483 -0.964 0.378", "O 1.051 -0.253 2.961", "N 1.192 1.706 0.656", "Ge -0.383 1.203 -0.541", "F -0.067 2.737 -1.448", "F 0.758 0.216 -1.568", "F -1.536 2.032 0.625", "O -1.381 -0.372 1.663", "O -0.514 -0.413 0.504", "O -0.795 -2.771 -0.747", "O -1.801 0.757 -1.697", "O -2.054 -1.482 -2.574", "H 4.228 0.956 1.761", "H 1.942 -0.878 -0.431", "H 0.104 -0.361 2.712", "H 1.897 2.187 0.085", "H -1.750 0.539 1.634", "H 0.870 2.399 1.344", "H -1.572 -2.091 -1.905", "H -0.670 -1.960 -0.188", "H -2.657 1.090 -1.382", "H -1.347 -3.372 -0.222", "H -1.582 -1.552 -3.421", "H -1.933 -0.404 -2.163"], "intermediate 5": ["O 2.120 0.947 0.920", "Ge 0.436 1.156 1.377", "O 0.258 2.522 2.485", "O -0.269 -0.171 2.308", "N -0.647 1.458 -0.166", "Ge -1.481 0.023 -1.390", "F -0.514 0.789 -2.731", "F -2.161 -1.197 -2.547", "F -2.864 1.178 -1.654", "O -2.308 -0.919 0.003", "O -2.754 -0.073 1.082", "O 0.376 -2.527 1.118", "O 0.097 -1.165 -1.163", "O 2.478 -0.080 -1.588", "H -2.016 -0.166 1.730", "H 0.603 3.353 2.119", "H -0.006 -1.061 1.959", "H 2.261 0.582 0.011", "H -0.109 2.048 -0.813", "H 2.526 0.571 -2.307", "H -0.249 -3.260 1.249", "H 1.258 -2.903 1.275", "H 0.179 -1.687 -0.315", "H 0.993 -0.779 -1.381", "H -1.439 2.039 0.138", "H 3.231 -0.678 -1.721"], "held point 1": ["O -0.174 1.396 2.705", "Ge -0.635 -0.210 2.045", "O -1.383 -1.217 3.314", "O -2.022 -0.030 0.936", "N 0.845 -0.765 1.162", "Ge 0.527 1.542 -1.556", "F 0.303 2.547 -2.989", "F 2.276 1.245 -1.893", "F -1.239 1.623 -1.134", "O 1.107 2.452 -0.089", "O 0.109 3.165 0.658", "O -1.718 -1.624 -1.275", "O 0.240 -0.230 -2.022", "O 2.202 -1.873 -2.040", "H -0.020 2.569 1.443", "H -0.730 -1.568 3.941", "H -1.854 0.681 0.282", "H -0.794 1.718 3.380", "H 1.681 -0.807 1.747", "H 2.730 -1.793 -1.229", "H -2.487 -1.553 -1.863", "H -1.992 -1.205 -0.424", "H 1.049 -0.865 -2.022", "H -0.612 -0.759 -1.721", "H 0.725 -1.656 0.677", "H 1.866 -2.784 -2.031"], "the products' complex": ["O 2.566 -0.957 0.230", "Ge 1.300 -0.935 -1.015", "O 1.746 -1.594 -2.582", "O -0.174 -1.783 -0.583", "N 0.985 0.950 -1.126", "Ge -0.560 0.608 2.393", "F 0.351 -0.656 3.306", "F -1.478 1.911 1.454", "F -1.240 1.249 3.900", "O 2.207 0.975 2.194", "O 0.934 1.443 1.717", "O -1.459 -0.686 1.519", "O -1.698 1.569 -1.343", "O -2.463 -0.993 -2.035", "H 2.809 -1.851 0.525", "H 2.608 -1.279 -2.903", "H -0.588 -1.435 0.255", "H 1.613 1.412 -1.795", "H 2.414 0.242 1.563", "H -3.231 -1.400 -1.607", "H 1.129 1.361 -0.182", "H -2.186 -0.302 1.000", "H -0.021 1.171 -1.374", "H -1.780 1.695 -0.377", "H -2.098 0.688 -1.535", "H -1.684 -1.403 -1.600"], "saddle 6": ["O 0.001 2.192 1.806", "Ge -1.319 1.074 1.449", "O -2.055 1.339 -0.159", "O -2.640 1.295 2.607", "N -0.635 -0.628 1.424", "Ge -1.398 -2.134 0.875", "F -1.422 -2.504 -0.828", "F -3.084 -2.185 1.309", "F -0.713 -3.573 1.573", "O 1.637 -1.971 -0.018", "O 2.818 -1.179 0.230", "O 1.891 1.385 0.005", "O 0.034 1.099 -1.982", "O 1.077 -1.385 -2.568", "H 0.771 1.997 1.210", "H -2.538 2.179 -0.229", "H -2.366 1.140 3.526", "H 1.465 -1.819 -0.992", "H 0.375 -0.663 1.252", "H 2.481 -0.243 0.200", "H 1.295 1.350 -0.787", "H 2.604 2.000 -0.227", "H -0.030 1.755 -2.692", "H -0.790 1.197 -1.448", "H 1.869 -1.225 -3.102", "H 0.673 -0.495 -2.435"], "intermediate 6": ["O -3.238 -1.561 -0.517", "Ge -1.613 -0.870 -0.314", "O -0.364 -2.154 -0.345", "O -1.262 0.326 -1.583", "N -1.670 -0.088 1.319", "Ge -0.626 1.075 2.218", "F 1.045 0.683 2.675", "F -1.215 0.637 3.863", "F -1.132 2.750 2.446", "O -0.389 2.531 -0.400", "O 0.356 1.824 0.594", "O 1.992 -1.574 0.990", "O 0.971 -0.278 -2.899", "O 2.185 0.563 -0.552", "H -3.303 -2.151 -1.286", "H -0.152 -2.455 -1.245", "H -0.473 0.073 -2.148", "H -0.795 1.784 -0.934", "H -2.341 -0.534 1.948", "H 1.136 1.304 0.099", "H 1.139 -1.856 0.584", "H 1.734 -1.111 1.806", "H 1.162 0.298 -3.655", "H 1.553 0.041 -2.172", "H 2.253 -0.267 0.011", "H 3.045 1.010 -0.501"], "saddle 7": ["O -3.244 -1.565 -0.519", "Ge -1.619 -0.874 -0.305", "O -0.375 -2.167 -0.325", "O -1.257 0.307 -1.587", "N -1.676 -0.077 1.317", "Ge -0.603 1.099 2.181", "F 1.053 0.654 2.679", "F -1.202 0.660 3.835", "F -1.132 2.771 2.450", "O -0.413 2.517 -0.358", "O 0.360 1.791 0.606", "O 1.990 -1.524 0.920", "O 0.987 -0.285 -2.911", "O 2.158 0.613 -0.486", "H -3.306 -2.145 -1.296", "H -0.203 -2.516 -1.216", "H -0.466 0.051 -2.144", "H -0.793 1.781 -0.920", "H -2.336 -0.521 1.958", "H 1.261 1.229 0.048", "H 1.138 -1.842 0.533", "H 1.740 -1.117 1.767", "H 1.151 0.273 -3.687", "H 1.577 0.065 -2.213", "H 2.210 -0.261 0.050", "H 3.003 1.081 -0.377"], "intermediate 7": ["O 2.088 -3.321 -0.911", "Ge 1.264 -1.813 -0.475", "O 1.371 -1.526 1.302", "O -0.507 -1.847 -0.720", "N 1.940 -0.535 -1.553", "Ge 1.594 1.250 -1.709", "F 2.144 2.399 -0.454", "F 0.701 1.873 -3.121", "F 3.144 1.567 -2.618", "O -0.034 1.301 -0.686", "O -1.172 0.687 -1.320", "O 0.065 0.702 1.795", "O -2.339 0.341 2.480", "O -3.374 1.374 0.219", "H 1.913 -4.043 -0.284", "H 2.281 -1.558 1.643", "H -0.990 -2.276 0.007", "H 2.801 -0.814 -2.028", "H -0.005 0.989 0.808", "H -1.066 -0.277 -1.092", "H 0.564 -0.171 1.762", "H -0.907 0.531 2.131", "H -2.591 0.866 3.257", "H -2.810 0.757 1.705", "H -3.475 2.338 0.236", "H -2.604 1.206 -0.374"], "saddle 8": ["O -1.408 -3.386 -0.703", "Ge -0.112 -2.279 -0.235", "O 0.035 -2.042 1.529", "O 1.330 -3.140 -0.783", "N -0.186 -0.595 -1.070", "Ge -1.639 0.544 -0.645", "F -2.255 -0.665 0.592", "F -1.132 1.763 -1.934", "F -3.182 0.377 -1.504", "O -1.393 1.563 1.932", "O -1.338 1.899 0.534", "O 1.895 0.663 -0.407", "O 1.300 2.970 -1.554", "O 1.099 0.457 2.132", "H -2.291 -3.031 -0.504", "H -0.828 -1.790 1.904", "H 2.151 -2.642 -0.634", "H 0.909 0.053 -0.752", "H -0.476 1.220 2.102", "H -0.119 -0.709 -2.090", "H 1.773 0.718 0.580", "H 1.770 1.590 -0.774", "H 0.374 2.697 -1.728", "H 1.232 3.733 -0.959", "H 0.853 -0.493 2.041", "H 1.639 0.525 2.934"], "intermediate 8": ["O -2.618 -1.389 1.518", "Ge -1.700 -0.539 0.274", "O -1.176 -1.528 -1.069", "O -2.778 0.699 -0.407", "N -0.221 0.401 1.069", "Ge 1.114 -0.612 2.053", "F 1.938 0.944 2.497", "F 0.197 -2.136 1.644", "F 0.803 -0.925 3.767", "O 2.658 -1.064 1.214", "O 2.638 -2.264 0.422", "O -1.313 2.334 -2.181", "O 1.405 -1.112 -1.676", "O 1.051 1.515 -1.153", "H -2.057 -2.032 1.987", "H -0.216 -1.413 -1.315", "H -3.291 1.183 0.262", "H -0.592 1.139 1.685", "H 0.294 0.907 0.299", "H 2.249 -1.927 -0.432", "H -1.910 1.846 -1.571", "H -1.523 3.270 -2.047", "H 1.670 -1.306 -2.588", "H 1.414 -0.125 -1.586", "H 0.254 1.914 -1.594", "H 1.711 2.219 -1.073"], "saddle 9": ["O -0.607 1.466 0.791", "Ge -0.301 2.102 -0.820", "O -1.721 2.966 -1.403", "O 0.998 3.289 -0.959", "N 0.122 0.641 -1.986", "Ge 1.551 -0.698 -1.429", "F 2.817 -1.773 -0.773", "F 2.491 0.728 -0.902", "F 1.962 -1.014 -3.120", "O 0.371 -2.922 -0.248", "O 0.110 -1.648 -0.857", "O -0.617 -2.142 2.116", "O 1.232 -0.182 1.696", "O -2.552 -0.487 1.188", "H 0.136 0.891 1.156", "H -2.552 2.496 -1.222", "H 1.873 2.868 -0.889", "H -0.741 0.121 -2.192", "H 0.034 -2.753 0.675", "H 0.427 1.044 -2.883", "H -1.421 -1.609 1.879", "H -0.860 -2.710 2.862", "H 1.753 0.131 2.451", "H 0.675 -0.922 2.035", "H -1.958 0.282 1.025", "H -3.222 -0.164 1.809"], "intermediate 9": ["O 2.198 1.127 1.164", "Ge 0.856 0.187 1.816", "O -0.755 0.844 1.479", "O 1.209 0.186 3.544", "N 0.852 -1.571 1.076", "Ge 0.151 -1.898 -0.829", "F -0.529 -3.484 -0.281", "F -0.330 -2.159 -2.554", "F 1.791 -2.602 -1.177", "O -1.977 1.037 -2.203", "O -0.680 1.661 -2.148", "O -0.831 3.169 0.001", "O -1.382 -0.918 -0.441", "O 0.981 -0.133 -1.309", "H 2.186 1.119 0.191", "H -0.762 2.303 -1.372", "H 0.486 -0.185 4.078", "H 0.293 -2.173 1.694", "H -1.176 0.266 0.785", "H 1.808 -1.946 1.116", "H 0.367 0.586 -1.692", "H -2.125 -1.509 -0.241", "H -1.869 0.272 -1.572", "H -1.683 3.617 0.120", "H -0.831 2.426 0.651", "H 1.750 -0.222 -1.898"], "saddle 10": ["O -1.448 -1.226 -1.673", "Ge 0.088 -0.444 -1.987", "O -0.044 1.232 -2.558", "O 1.107 -1.313 -3.130", "N 1.003 -0.149 -0.319", "Ge 1.297 -1.654 0.908", "F 3.046 -1.851 1.038", "F 1.264 -0.411 2.268", "F 1.188 -2.718 -0.571", "O -1.266 1.839 1.641", "O -0.199 1.910 2.607", "O -0.285 3.105 -0.481", "O -1.783 -0.744 0.912", "O 0.338 -2.829 1.824", "H -1.723 -1.068 -0.723", "H -0.654 1.348 -3.307", "H 1.335 -2.197 -2.794", "H 0.530 0.617 0.180", "H -1.675 0.190 1.211", "H 1.943 0.216 -0.540", "H -0.899 2.334 0.848", "H -0.834 3.857 -0.753", "H -2.468 -1.136 1.474", "H 0.277 1.058 2.484", "H -0.252 2.510 -1.262", "H 0.113 -2.478 2.702"]}, "notes_on_the_results": {"doubts": ["The highest point of the climb is held point 1, and no saddle, so the barrier is only a rough one."]}, "run_times": ["search by a learned potential (OrbMol-v2) plus a model of solvation (26 atoms): 1,066 s on 32 vCPUs (Intel Xeon).", "convergence of saddles, with the descents to their ends, by B3LYP-D4 in C-PCM water, in PySCF, 13 runs (26 atoms): 260 to 1,525 s each on 16 vCPUs (AMD EPYC, Intel Xeon).", "relaxation of the lowest candidates by B3LYP-D4 in C-PCM water, in PySCF, 12 runs (26 atoms): 52 to 805 s each on 16 vCPUs (AMD EPYC, Intel Xeon).", "vibrations by B3LYP-D4 in C-PCM water, in PySCF, 24 runs (26 atoms): 574 to 1,323 s each on 32 vCPUs (AMD EPYC, Intel Xeon).", "def2-TZVPD single points in PySCF, in four functionals in SMD water, and in ωB97M-V also in C-PCM and a vacuum, 25 runs (26 atoms): 584 to 1,485 s each on 8 vCPUs (AMD EPYC, Intel Xeon).", "search by a learned potential (OrbMol-v2) plus a model of solvation, 5 runs (13 to 26 atoms): 117 to 1,241 s each on 16 vCPUs (AMD EPYC).", "relaxed scan of a bond by B3LYP-D4 in C-PCM water, in PySCF (26 atoms): 783 s on 16 vCPUs (AMD EPYC).", "relaxation of the lowest candidates by B3LYP-D4 in C-PCM water, in PySCF (13 atoms): 312 s on 8 vCPUs (Intel Xeon).", "vibrations by B3LYP-D4 in C-PCM water, in PySCF (13 atoms): 215 s on 16 vCPUs (Intel Xeon).", "relaxation of the lowest candidates by B3LYP-D4 in C-PCM water, in PySCF, 4 runs (4 to 13 atoms): 19 to 130 s each on 4 vCPUs (AMD EPYC).", "vibrations by B3LYP-D4 in C-PCM water, in PySCF, 4 runs (4 to 13 atoms): 13 to 184 s each on 4 vCPUs (AMD EPYC, Intel Xeon).", "search by a learned potential (OrbMol-v2) plus a model of solvation, 3 runs (4 to 10 atoms): 60 to 231 s each on 4 vCPUs (AMD EPYC).", "ωB97M-V/def2-QZVPPD single point in SMD water, in PySCF, 22 runs (26 atoms): 342 to 675 s each on 16 vCPUs (AMD EPYC, Intel Xeon).", "def2-TZVPD single points in PySCF, in four functionals in SMD water, and in ωB97M-V also in C-PCM and a vacuum, 5 runs (4 to 13 atoms): 22 to 296 s each on 4 vCPUs (AMD EPYC, Intel Xeon).", "ωB97M-V/def2-QZVPPD single point in SMD water, in PySCF (13 atoms): 141 s on 8 vCPUs (AMD EPYC).", "ωB97M-V/def2-QZVPPD single point in SMD water, in PySCF (13 atoms): 65 s on 4 vCPUs (AMD EPYC)."]}